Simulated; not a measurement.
{"formula": "La4Pd12In", "space_group": "Im-3m", "property": "plasma frequency and Fermi velocity", "method": {"name": "r²SCAN", "program": "The DFT code and BoltzTraP2 26.3.1", "known_error": "In our tests on 28 metals, its plasma frequencies missed the measured ones by 13% in the median and were mostly too high, most of all in the magnets Fe and FeSn, at 1.7 and 2.6 times the measured."}, "notes": ["BoltzTraP2 interpolated the bands from 165 irreducible k-points. The sums over the Fermi surface are at 300 K, without spin–orbit coupling. The plasma frequency is Drude's, unscreened. All electrons are taken to have one mean free path λ, which isn't calculated. Correlations that make electrons heavier are left out."], "structure": {"cell": {"a": 8.694}, "sites": [["La", "8c", 0.25, 0.25, 0.25], ["Pd", "12d", 0.25, 0, 0.5], ["Pd", "12e", 0.3042, 0, 0], ["In", "2a", 0, 0, 0]], "relaxed_in": "r²SCAN", "starting_structure": "a calculated one from the Alexandria database"}, "values": {"plasma_frequency_eV": 2.89, "rms_fermi_velocity_1e5_m_per_s": 4.2, "resistivity_times_mean_free_path_1e-16_ohm_m2": 32.0}, "ground_state": {"method": "r²SCAN", "program": "dft", "energy_above_hull_meV_per_atom": 0, "magnetic_order": "none"}, "notes_on_the_results": {"notes": ["On their own k-mesh, these sums have 0.35 states per eV and atom at the Fermi level."]}, "run_times": {"this_property": ["r²SCAN single point with band energies (17 atoms, 6×6×6 k-mesh, bands at 16 k-points): 24 s on 4 vCPUs (AMD EPYC).", "r²SCAN single point with band energies, 6 runs (17 atoms, 6×6×6 k-mesh): from 11 s (bands at 35 k-points) to 34 s (bands at 320 k-points) on 16 vCPUs (AMD EPYC), summing to 2.6 min.", "BoltzTraP2, band interpolation and Boltzmann transport, 4 runs (17 atoms, 6 bands): from 4 s (16 irreducible k-points) to 6 s (165 irreducible k-points) on 4 vCPUs (AMD EPYC), summing to 20 s.", "Together these used 45 vCPU-minutes."]}}